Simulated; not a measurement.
{"formula": "La3Rh2PdSn3", "space_group": "P-62m", "property": "Mössbauer parameters", "of": {"nucleus": "119Sn"}, "method": {"name": "r²SCAN", "program": "dft", "known_error": "In our tests its isomer shifts missed 27 measured ones by 0.12 mm/s on average, and its splittings were typically a quarter off, and too large for tin(II)."}, "notes": ["The parameters are for atoms at rest. Velocities are for the γ ray of 23.87 keV. The splitting has the sign of eQVzz, for the excited level's tabulated quadrupole moment Q of −132 mb (Stone, IAEA, INDC(NDS)-0833, 2021).", "The isomer shift is against CaSnO₃ or SnO₂, from the density at the nucleus by a straight line that is fitted to the measured shifts of 27 sites. How well it ranks similar crystals hasn't been tested.", "Spin–orbit coupling is left out, which can move the gradients at and beside Sn. In our tests it moved some heavy elements' by next to nothing, and Bi's in Bi₂Se₃ by over half."], "structure": {"cell": {"a": 7.576, "c": 4.218}, "sites": [["La", "3f", 0.4192, 0, 0], ["Rh", "2d", "1/3", "2/3", 0.5], ["Pd", "1a", 0, 0, 0], ["Sn", "3g", 0.751, 0, 0.5]], "relaxed_in": "r²SCAN", "starting_structure": "a calculated one from the Open Quantum Materials Database"}, "values": {"sites": {"Sn": {"isomer_shift_mm_per_s": 1.86, "quadrupole_splitting_mm_per_s": -0.92, "Vzz_1e21_V_per_m2": 11.1, "asymmetry": 0.22, "Vzz_axis": "at right angles to c"}}}, "ground_state": {"method": "r²SCAN", "program": "dft", "energy_above_hull_meV_per_atom": 20, "magnetic_order": "none"}, "notes_on_the_results": {"notes": ["By Löwdin's projections, Sn's valence shell holds 1.36 s and 2.82 p electrons, of which the p orbital along the axis of Vzz holds 0.84 electrons, and the two across it 0.99 each on average. These counts move charge from anions to cations, so they compare only between sites with like neighbours, and to about 0.03 electron. In our tests an imbalance of under 0.2 electron followed the gradient poorly. In a few test crystals an s electron was worth about +3.6 mm/s of shift, and a p electron −0.4."]}, "run_times": {"this_property": ["r²SCAN single point with electric field gradients (9 atoms, 2,299 k-points): 22 s on 16 vCPUs (AMD EPYC).", "r²SCAN single point with electric field gradients (9 atoms, 1,215 k-points): 61 s on 4 vCPUs (AMD EPYC).", "r²SCAN single point (9 atoms, 588 k-points): 42 s on 4 vCPUs (AMD EPYC).", "Together these used 13 vCPU-minutes."]}}